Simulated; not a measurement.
{"material": "amorphous SiO₂/largely crystalline HfO₂ with an oxide layer of 50% Pr and 50% W", "family": "dipole layers between amorphous silica and largely crystalline hafnia", "design": {"dopant": "Pr", "codopant": "W", "share": 50}, "added_cations_1e14_per_cm2": {"Pr": 3.63, "W": 3.63}, "method": "Learned potentials made this structure. NEP89 quenched the two films, and PET-MAD relaxed them, and then, with every mass set to 25 u, melted the middle of the stack at 5000 K, held it at 3200 K for 4.5 ps, cooled it to 1400 K in 9 ps and then to 100 K, and relaxed it. r²SCAN in our DFT code at 500 eV (PAW, Γ point, dipole correction) then relaxed it for up to 12 steps, towards 0.12 eV/Å. Atoms tagged 0 stayed where the potentials put them, and those tagged 2 moved as one body. The undoped stacks' and crystalline oxides' values were calculated beforehand in our DFT code, with the same PAW files. A threshold shift is the vacuum step of a blank, which is the same stack with a layer of HfO₂, less this stack's. The learned potential is poor for open 4f shells, so it melted La in place of Pr, and only the DFT relaxation tells the two apart. There Pr is trivalent, with its 4f electrons held in the core, so their levels are left out of the gap.", "check_against_measurements": "This method missed its check: for six elements, differences between mean shifts were 0.32 V off, where 0.25 was allowed and predicting no change gives 0.44. That supports a large change's direction, and not its size. The other quantities are unchecked. No measured shift was compared for Pr. No measured shift was compared for W.", "limits": "There is no silicon channel, gate metal or fixed charge, and the layer was put at the interface by hand. The potentials have no explicit long-range electrostatics. PET-MAD's energies favour large dipoles more than r²SCAN's do, so it probably exaggerates differences between layers. The slab's free faces can set its gap. The melt's height is fixed by an assumed volume for each oxide, which the added thickness mostly repeats.", "note": "This is one small glass. Its step scatters from glass to glass by 0.6 to 1.2 V, depending on the layer, so only the mean of many is a prediction. A state's shares are as our DFT code divides it among the atoms, and another division would give other shares.", "caution": "Some of these results are doubtful; see the notes after them.", "zero_of_the_shifts": "The blank only adds HfO₂ to HfO₂, which should shift nothing, yet its vacuum step lies 0.26 ± 0.05 V from that of the stack with no layer, for an unknown cause. So the zero of these shifts is unsure by about that much, and those from the blank were mostly more negative than the measured ones.", "threshold_shift_of_all_cells_V": {"mean": -0.408, "standard_error": 0.081, "cells": 127, "mean_from_the_stack_with_no_layer": -0.145}, "r2SCAN": {"vacuum_step_hafnia_less_silica_eV": -0.174, "slab_gap_eV": 2.826, "highest_filled_state_shares": {"O": 0.96, "Si": 0.0, "Hf": 0.03, "W": 0.0, "Pr": 0.01}, "lowest_empty_state_shares": {"O": 0.39, "Si": 0.0, "Hf": 0.03, "W": 0.56, "Pr": 0.02}, "threshold_shift_V": -1.351, "largest_force_left_eV_per_angstrom": 0.07, "dopants": {"Pr": {"effective_coordination_number": 5.53, "oxygen_bond_angstrom": 2.432, "share_of_its_oxygens_on_Si": 0.26, "share_of_its_oxygens_on_Hf": 0.61}, "W": {"effective_coordination_number": 4.34, "oxygen_bond_angstrom": 1.817, "share_of_its_oxygens_on_Si": 0.18, "share_of_its_oxygens_on_Hf": 0.41}}, "Si_O_Si_bridges": 44, "oxygens_on_one_Si": 8, "O_O_bonds": 0}, "structure_from_the_learned_potentials": {"cell_angstrom": [10.5, 10.5, 30.0], "elements": "O Si Si O O O Si O O O O Si O Si Si O Si Si O O O Si Si O O O O O O O O O Si O O O Si Si O O O Si O O O O Si O Si O Si O O O O Si O O Si Si O O Si Si O O Si O Si O O O Hf O O Hf O O Hf O O O Hf Hf Hf O O Hf O O Hf O O Hf O O O Hf O O O O O O Hf Hf O O O O O O O O O O O Hf Hf O O O O O O Hf Hf O O Hf O O Hf Hf Hf O O O O Hf O Hf Hf Hf O O O O O O O W O O Pr O Pr O Pr O O O O W Pr O O O W W", "tags": "11011110011110101111101110110111100101000000001100000110011111001001000012212211222112212211122211111112211121121222122111212212221122222111122111111111111111111111111111", "positions_angstrom": [[1.69, 2.766, 9.542], [1.006, 7.492, 9.056], [0.545, 3.571, 8.776], [0.743, 4.188, 14.078], [10.105, 4.286, 9.939], [8.556, 2.935, 11.59], [4.118, 1.403, 11.358], [4.433, 6.752, 5.189], [5.133, 9.379, 5.685], [9.259, 9.36, 10.678], [4.866, 5.492, 9.441], [9.94, 3.966, 14.981], [9.296, 0.632, 12.625], [8.955, 9.348, 6.826], [4.744, 9.318, 11.809], [5.259, 4.156, 5.245], [7.904, 5.27, 13.287], [9.616, 9.565, 12.268], [0.727, 9.33, 12.672], [7.34, 4.326, 9.758], [8.61, 5.47, 11.821], [8.358, 6.497, 8.079], [1.753, 8.177, 12.047], [4.73, 0.348, 12.433], [2.684, 0.746, 10.838], [4.256, 7.725, 7.626], [9.942, 6.885, 8.991], [8.561, 4.042, 14.075], [6.817, 6.023, 8.003], [5.168, 1.581, 10.141], [7.997, 6.539, 14.329], [8.84, 8.63, 13.265], [5.812, 0.258, 9.409], [9.848, 2.943, 7.802], [9.446, 10.3, 8.04], [1.624, 6.921, 13.054], [4.066, 5.213, 5.623], [1.962, 2.2, 11.014], [5.896, 3.523, 7.655], [5.955, 1.586, 5.73], [10.474, 4.151, 5.512], [6.244, 3.152, 6.109], [1.408, 8.662, 7.863], [2.59, 8.597, 5.622], [10.284, 9.016, 5.9], [8.441, 7.936, 7.399], [8.668, 4.288, 10.704], [9.844, 1.278, 10.108], [6.064, 0.06, 6.343], [7.864, 3.404, 5.923], [1.165, 8.214, 6.329], [2.559, 4.74, 5.175], [1.379, 4.453, 7.679], [7.403, 0.333, 9.582], [0.702, 2.343, 11.99], [1.242, 4.994, 6.127], [0.971, 6.608, 6.158], [2.371, 6.515, 9.034], [9.703, 1.822, 11.639], [8.985, 0.017, 9.561], [5.212, 9.475, 10.254], [3.342, 2.821, 11.77], [9.262, 3.897, 6.587], [3.867, 6.323, 8.416], [3.324, 8.614, 11.993], [5.434, 0.229, 7.843], [4.122, 8.143, 6.028], [1.184, 8.074, 10.548], [6.134, 4.733, 8.717], [9.126, 5.378, 7.229], [7.634, 10.082, 6.186], [3.843, 5.244, 7.222], [8.65, 1.409, 16.87], [5.499, 7.626, 23.008], [5.498, 10.35, 22.814], [10.352, 9.124, 18.328], [8.999, 7.626, 23.006], [7.251, 5.14, 24.769], [9.013, 6.101, 17.582], [7.334, 1.064, 21.186], [9.001, 10.349, 22.815], [0.248, 2.699, 24.819], [8.999, 3.847, 24.396], [9.082, 5.54, 20.662], [6.576, 3.698, 18.946], [3.748, 5.141, 24.769], [8.997, 2.376, 23.006], [2.017, 7.34, 20.323], [3.748, 7.949, 24.821], [7.248, 2.698, 24.825], [8.493, 8.775, 20.853], [0.295, 6.385, 21.233], [7.572, 1.946, 18.459], [9.0, 9.096, 24.398], [0.249, 7.948, 24.821], [0.25, 10.391, 24.772], [7.424, 6.678, 21.161], [1.174, 3.69, 18.529], [5.26, 10.235, 18.622], [6.433, 7.81, 18.242], [5.362, 2.424, 19.941], [9.034, 7.419, 19.405], [4.509, 6.761, 14.379], [0.248, 5.141, 24.769], [1.999, 3.846, 24.396], [5.386, 7.142, 20.136], [3.765, 6.558, 21.212], [6.514, 8.987, 20.641], [7.249, 10.389, 24.772], [9.471, 7.913, 16.846], [2.203, 5.112, 19.543], [9.0, 5.1, 22.812], [1.944, 3.26, 16.792], [2.0, 10.349, 22.814], [5.499, 5.1, 22.813], [5.499, 2.375, 23.009], [2.135, 2.356, 19.609], [5.499, 3.847, 24.396], [7.248, 6.511, 23.296], [4.571, 3.415, 14.538], [3.686, 1.062, 21.237], [0.155, 1.232, 21.148], [1.999, 2.375, 23.007], [8.907, 10.161, 19.435], [3.749, 2.699, 24.822], [3.748, 1.26, 23.297], [8.987, 1.749, 20.094], [7.249, 7.948, 24.823], [1.998, 5.1, 22.813], [1.999, 9.096, 24.397], [10.04, 5.021, 18.899], [1.528, 10.347, 18.483], [0.248, 6.51, 23.295], [5.5, 9.097, 24.398], [0.247, 1.26, 23.296], [1.998, 7.627, 23.005], [3.749, 10.39, 24.773], [10.094, 2.201, 18.393], [1.67, 8.727, 16.098], [1.894, 0.189, 20.482], [5.148, 3.463, 17.37], [7.248, 1.261, 23.298], [3.748, 6.511, 23.295], [5.502, 0.466, 20.566], [8.231, 3.699, 20.342], [7.409, 5.076, 17.702], [0.491, 8.954, 20.456], [10.01, 10.473, 16.764], [3.104, 9.044, 20.494], [6.425, 8.212, 15.457], [2.667, 6.155, 16.237], [5.233, 2.484, 15.896], [7.252, 10.231, 16.787], [1.297, 7.528, 18.358], [2.789, 4.965, 14.083], [9.86, 2.512, 15.675], [1.651, 1.051, 16.529], [5.875, 8.446, 12.606], [3.614, 3.847, 20.804], [9.934, 5.272, 15.993], [3.792, 7.309, 18.68], [6.961, 2.088, 15.662], [6.298, 5.474, 13.095], [5.9, 9.198, 17.294], [10.289, 7.666, 14.72], [4.216, 8.753, 16.556], [5.532, 5.215, 19.796], [4.212, 1.046, 16.09], [2.753, 7.655, 17.122], [6.131, 7.254, 13.994]]}, "structure_after_r2SCAN": {"cell_angstrom": [10.5, 10.5, 30.0], "elements": "O Si Si O O O Si O O O O Si O Si Si O Si Si O O O Si Si O O O O O O O O O Si O O O Si Si O O O Si O O O O Si O Si O Si O O O O Si O O Si Si O O Si Si O O Si O Si O O O Hf O O Hf O O Hf O O O Hf Hf Hf O O Hf O O Hf O O Hf O O O Hf O O O O O O Hf Hf O O O O O O O O O O O Hf Hf O O O O O O Hf Hf O O Hf O O Hf Hf Hf O O O O Hf O Hf Hf Hf O O O O O O O W O O Pr O Pr O Pr O O O O W Pr O O O W W", "tags": "11011110011110101111101110110111100101000000001100000110011111001001000012212211222112212211122211111112211121121222122111212212221122222111122111111111111111111111111111", "positions_angstrom": [[1.684, 2.764, 9.531], [0.996, 7.49, 9.049], [0.545, 3.571, 8.776], [0.197, 4.475, 14.126], [10.104, 4.294, 9.936], [8.574, 2.915, 11.571], [4.117, 1.434, 11.321], [4.433, 6.752, 5.189], [5.133, 9.379, 5.685], [9.238, 9.377, 10.705], [4.868, 5.498, 9.437], [9.441, 3.936, 14.996], [9.3, 0.636, 12.65], [8.955, 9.348, 6.826], [4.728, 9.358, 11.822], [5.259, 4.156, 5.245], [7.627, 5.249, 13.165], [9.704, 9.579, 12.291], [0.845, 9.548, 12.508], [7.338, 4.269, 9.72], [8.466, 5.449, 11.772], [8.358, 6.497, 8.079], [1.731, 8.26, 12.018], [4.697, 0.396, 12.421], [2.697, 0.752, 10.783], [4.256, 7.725, 7.626], [9.933, 6.881, 8.979], [8.108, 3.987, 14.015], [6.817, 6.023, 8.003], [5.182, 1.607, 10.118], [7.74, 6.554, 14.15], [9.045, 8.568, 13.282], [5.838, 0.279, 9.411], [9.848, 2.943, 7.802], [9.446, 10.3, 8.04], [1.478, 7.006, 13.0], [4.066, 5.213, 5.623], [1.954, 2.184, 10.995], [5.896, 3.523, 7.655], [5.955, 1.586, 5.73], [10.474, 4.151, 5.512], [6.244, 3.152, 6.109], [1.408, 8.662, 7.863], [2.59, 8.597, 5.622], [10.284, 9.016, 5.9], [8.441, 7.936, 7.399], [8.655, 4.262, 10.684], [9.887, 1.266, 10.122], [6.064, 0.06, 6.343], [7.864, 3.404, 5.923], [1.165, 8.214, 6.329], [2.559, 4.74, 5.175], [1.379, 4.453, 7.679], [7.428, 0.383, 9.553], [0.72, 2.367, 12.008], [1.242, 4.994, 6.127], [0.971, 6.608, 6.158], [2.365, 6.507, 9.016], [9.719, 1.809, 11.656], [9.003, 0.017, 9.575], [5.262, 9.506, 10.281], [3.327, 2.842, 11.712], [9.262, 3.897, 6.587], [3.867, 6.323, 8.416], [3.324, 8.616, 11.941], [5.434, 0.229, 7.843], [4.122, 8.143, 6.028], [1.176, 8.08, 10.519], [6.134, 4.733, 8.717], [9.126, 5.378, 7.229], [7.634, 10.082, 6.186], [3.843, 5.244, 7.222], [8.05, 1.356, 16.784], [4.801, 7.444, 22.958], [4.799, 10.168, 22.764], [9.743, 9.042, 18.261], [8.3, 7.444, 22.956], [6.552, 4.958, 24.719], [8.283, 6.057, 17.589], [6.667, 0.914, 21.126], [8.303, 10.167, 22.764], [-0.45, 2.517, 24.769], [8.3, 3.665, 24.346], [8.374, 5.394, 20.625], [5.914, 3.547, 18.883], [3.049, 4.959, 24.719], [8.298, 2.194, 22.956], [1.303, 7.155, 20.304], [3.049, 7.767, 24.771], [6.55, 2.516, 24.774], [7.866, 8.689, 20.804], [-0.407, 6.228, 21.196], [6.922, 1.795, 18.374], [8.302, 8.914, 24.348], [-0.449, 7.766, 24.77], [-0.449, 10.209, 24.721], [6.707, 6.492, 21.111], [0.499, 3.645, 18.52], [4.668, 10.09, 18.563], [5.952, 7.668, 18.233], [4.691, 2.282, 19.894], [8.366, 7.289, 19.39], [4.153, 6.666, 14.134], [-0.451, 4.959, 24.719], [1.301, 3.664, 24.345], [4.768, 6.992, 20.11], [3.104, 6.416, 21.146], [5.87, 8.852, 20.61], [6.55, 10.207, 24.721], [9.006, 7.776, 16.797], [1.535, 5.113, 19.481], [8.302, 4.918, 22.761], [1.315, 3.222, 16.82], [1.301, 10.167, 22.764], [4.801, 4.918, 22.763], [4.801, 2.193, 22.958], [1.423, 2.353, 19.662], [4.801, 3.665, 24.346], [6.55, 6.329, 23.245], [4.075, 3.47, 14.483], [3.01, 0.899, 21.181], [-0.545, 1.067, 21.098], [1.301, 2.193, 22.956], [8.248, 10.034, 19.364], [3.05, 2.517, 24.772], [3.05, 1.078, 23.247], [8.314, 1.607, 20.026], [6.551, 7.766, 24.773], [1.299, 4.918, 22.762], [1.301, 8.914, 24.346], [9.338, 4.949, 18.865], [0.873, 10.306, 18.474], [-0.451, 6.328, 23.245], [4.801, 8.915, 24.348], [-0.451, 1.078, 23.246], [1.3, 7.445, 22.954], [3.05, 10.208, 24.722], [9.427, 2.134, 18.327], [1.172, 8.794, 16.102], [1.227, 0.036, 20.466], [4.509, 3.267, 17.304], [6.549, 1.079, 23.247], [3.05, 6.329, 23.245], [4.834, 0.324, 20.513], [7.556, 3.546, 20.282], [6.74, 4.911, 17.628], [-0.21, 8.815, 20.408], [9.372, 10.411, 16.741], [2.403, 8.869, 20.398], [6.036, 7.879, 15.536], [2.002, 6.214, 16.023], [4.625, 2.385, 15.782], [6.65, 10.095, 16.7], [0.801, 7.514, 18.299], [2.393, 5.006, 13.972], [9.384, 2.421, 15.575], [0.991, 1.004, 16.507], [5.806, 8.504, 12.701], [2.978, 3.766, 20.758], [9.293, 5.14, 16.095], [3.348, 7.205, 18.491], [6.354, 1.954, 15.556], [6.032, 5.444, 12.929], [5.357, 9.04, 17.276], [10.082, 7.267, 14.797], [3.738, 8.665, 16.389], [4.864, 5.061, 19.73], [3.486, 1.024, 15.858], [2.24, 7.634, 17.054], [5.823, 7.143, 13.954]]}, "notes_on_the_results": {"known_limit": "Where our DFT code holds a lanthanide's 4f shell in the core, it uses pslibrary's PAW files with an added f projector. That projector was set by agreement with VASP, so a repeat in VASP isn't wholly independent. "}, "run_times": ["melt and quench of 2 cells with the learned potential PET-MAD, 64 runs (170 atoms): 2,576 to 5,684 s each on 4 vCPUs (AMD EPYC, Intel Xeon).", "r²SCAN relaxation in our DFT code, 128 runs (170 atoms): 158 to 1,750 s each on 16 vCPUs (AMD EPYC, Intel Xeon).", "HSE06 single point in our DFT code, 4 runs (170 atoms): 580 to 999 s each on 16 vCPUs (AMD EPYC, Intel Xeon)."]}